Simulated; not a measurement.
{"series": "Ti(N(CH3)2)2(CH3)Cl* + H* → Ti(N(CH3)2)2Cl* + CH4*, on the clean faces of conductors", "what_changes": "the face", "about": "These values are gathered from the members' own records, and the series may have further members that aren't given here. A pair of members is compared in the methods that have both. The methods disagree on it if two put it in opposite orders, each by more than any stated margin, and it's otherwise too close to tell if one is within that margin. Signs are counted likewise. A percentage is null where the mean size is within the margin. Agreement between methods doesn't show that they're right.", "quantities": [{"quantity": "the reaction's energy, in eV", "methods_and_checks": ["Plane-wave PAW DFT. rev-vdW-DF2 made the structures and vibrations, from starts that learned potentials proposed, and r²SCAN+rVV10, optB88-vdW and RPBE are single points on those structures. optB88-vdW is close kin to rev-vdW-DF2, so their agreement shows little, and RPBE has no dispersion, so it binds large fragments too weakly. A star marks what is adsorbed. Each fragment is alone in its cell on a clean face, where a film that grows is crowded and rough. Energies are electronic, with no zero-point energy unless they say so. Against 9 binding energies of H, O and small molecules on Ru, Rh and Ir, derived from measurements, the mean absolute error was 0.33 eV (29% of the mean size) in rev-vdW-DF2, 0.49 (43%) in r²SCAN+rVV10, 0.33 (29%) in optB88-vdW and 0.29 (25%) in RPBE. In rev-vdW-DF2, all of them were too strong. RPBE's error is mostly that of NH₃ and two alkanes, which it binds too weakly or not at all. In rev-vdW-DF2, 7 differences between them of over 0.2 eV (0.61 on average) were 25% off, and 100% had the right sign. So rev-vdW-DF2 missed our pass mark (0.2 eV and 25%, with differences under 50% off and 85% right in sign). Trends between faces are barely tested. No measured case had a halogen, a precursor or a large ligand, or was on Mo or a compound. In all 26 whole reactions that were checked against tabulated enthalpies (of metal halides, carbonyls and RuO₄), all four methods put the way from the gaseous precursor to the film too far uphill, by a mean 1.6 to 1.9 eV a molecule (47% to 57% of the mean size). Their spread doesn't show this error, and how it's shared among the steps is unknown."], "members": [{"member": "Al₃Ti(110)", "rev-vdW-DF2": -0.57, "r²SCAN+rVV10": -0.54, "optB88-vdW": -0.6, "RPBE": -1.21}, {"member": "γ-TiAl(110)", "rev-vdW-DF2": -0.11, "r²SCAN+rVV10": -0.04, "optB88-vdW": -0.13, "RPBE": -0.73}], "agreement": {"margin": 0.05, "all methods but RPBE": {"on_each_member's_sign": {"agree": 1, "disagree": 0, "too_close_to_tell": 1}, "on_each_pair's_order": {"agree": 1, "disagree": 0}}, "all methods": {"on_each_member's_sign": {"agree": 1, "disagree": 0, "too_close_to_tell": 1}, "on_each_pair's_order": {"agree": 1, "disagree": 0}}, "r²SCAN+rVV10 against rev-vdW-DF2": {"on_each_member's_sign": {"agree": 1, "disagree": 0, "too_close_to_tell": 1}, "on_each_pair's_order": {"agree": 1, "disagree": 0}, "mean_difference": 0.05, "mean_absolute_difference_as_percent_of_the_mean_size": 14.7, "mean_absolute_difference_in_changes_between_members_as_percent_of_their_mean_size": 8.7}, "optB88-vdW against rev-vdW-DF2": {"on_each_member's_sign": {"agree": 2, "disagree": 0}, "on_each_pair's_order": {"agree": 1, "disagree": 0}, "mean_difference": -0.025, "mean_absolute_difference_as_percent_of_the_mean_size": 7.4, "mean_absolute_difference_in_changes_between_members_as_percent_of_their_mean_size": 2.2}, "RPBE against rev-vdW-DF2": {"on_each_member's_sign": {"agree": 2, "disagree": 0}, "on_each_pair's_order": {"agree": 1, "disagree": 0}, "mean_difference": -0.63, "mean_absolute_difference_as_percent_of_the_mean_size": 185.3, "mean_absolute_difference_in_changes_between_members_as_percent_of_their_mean_size": 4.3}}}, {"quantity": "the barrier, as the rise from the reactants to the highest of them, the top and the products, in eV", "methods_and_checks": ["Plane-wave PAW DFT. rev-vdW-DF2 made the structures and vibrations, from starts that learned potentials proposed, and r²SCAN+rVV10, optB88-vdW and RPBE are single points on those structures. optB88-vdW is close kin to rev-vdW-DF2, so their agreement shows little, and RPBE has no dispersion, so it binds large fragments too weakly. A star marks what is adsorbed. Each fragment is alone in its cell on a clean face, where a film that grows is crowded and rough. Energies are electronic, with no zero-point energy unless they say so. Against 15 barriers of small molecules on Ru, Rh, Ir and NiAl, derived from measurements (three are those of functionals that match molecular beams, one of them RPBE), the mean absolute error was 0.41 eV (46% of the mean size) in rev-vdW-DF2, 0.50 (55%) in r²SCAN+rVV10, 0.35 (39%) in optB88-vdW and 0.16 (18%) in RPBE. On average rev-vdW-DF2 put the 7 from the gas 0.56 eV (77%) too low, the 5 splittings on the surface 0.29 eV (31%) too low and the 3 recombinations 0.28 eV (22%) too high. In rev-vdW-DF2, 29 differences between them of over 0.2 eV (0.87 on average) were 58% off, and 86% had the right sign. So rev-vdW-DF2 missed our pass mark (0.2 eV and 25%, with differences under 50% off and 85% right in sign). RPBE met it. Trends between faces are barely tested. No measured case had a halogen, a precursor or a large ligand, or was on Mo or a silicide. In all 26 whole reactions that were checked against tabulated enthalpies (of metal halides, carbonyls and RuO₄), all four methods put the way from the gaseous precursor to the film too far uphill, by a mean 1.6 to 1.9 eV a molecule (47% to 57% of the mean size). Their spread doesn't show this error, and how it's shared among the steps is unknown."], "members": [{"member": "Al₃Ti(110)", "rev-vdW-DF2": 0.77, "r²SCAN+rVV10": 0.8, "optB88-vdW": 0.77, "RPBE": 0.58}, {"member": "γ-TiAl(110)", "rev-vdW-DF2": 1.3, "r²SCAN+rVV10": 1.38, "optB88-vdW": 1.29, "RPBE": 1.15}], "agreement": {"margin": 0.05, "all methods but RPBE": {"on_each_member's_sign": {"agree": 2, "disagree": 0}, "on_each_pair's_order": {"agree": 1, "disagree": 0}}, "all methods": {"on_each_member's_sign": {"agree": 2, "disagree": 0}, "on_each_pair's_order": {"agree": 1, "disagree": 0}}, "r²SCAN+rVV10 against rev-vdW-DF2": {"on_each_member's_sign": {"agree": 2, "disagree": 0}, "on_each_pair's_order": {"agree": 1, "disagree": 0}, "mean_difference": 0.055, "mean_absolute_difference_as_percent_of_the_mean_size": 5.3, "mean_absolute_difference_in_changes_between_members_as_percent_of_their_mean_size": 9.4}, "optB88-vdW against rev-vdW-DF2": {"on_each_member's_sign": {"agree": 2, "disagree": 0}, "on_each_pair's_order": {"agree": 1, "disagree": 0}, "mean_difference": -0.005, "mean_absolute_difference_as_percent_of_the_mean_size": 0.5, "mean_absolute_difference_in_changes_between_members_as_percent_of_their_mean_size": 1.9}, "RPBE against rev-vdW-DF2": {"on_each_member's_sign": {"agree": 2, "disagree": 0}, "on_each_pair's_order": {"agree": 1, "disagree": 0}, "mean_difference": -0.17, "mean_absolute_difference_as_percent_of_the_mean_size": 16.4, "mean_absolute_difference_in_changes_between_members_as_percent_of_their_mean_size": 7.5}}}]}